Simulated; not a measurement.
{"material": "amorphous Si₅₈Al₄₂ oxynitride with 55% N", "nominal_atomic_percent": {"Al": 17.47, "N": 32.12, "O": 26.28, "Si": 24.13}, "how_its_cells_were_made": "The learned potential PET-MAD-S 1.6 cooled 6 melts of about 99 atoms (starting temperature 3800 to 4400 K) at 83 to 97 K/ps, with its pressure corrected to DFT's, to 45% of their starting temperature, and then to 300 K in a few ps. VASP, in r²SCAN+rVV10 without spin, then relaxed each glass's atoms and volume at 0 K. Springs kept the hot anions from pairing. So fast a quench leaves more disorder than a real glass has, and the composition may really crystallise or unmix.", "cell": "Number 5 of 6. One cell's values scatter about the glass's.", "atoms_in_the_cell": {"Al": 17, "N": 31, "O": 25, "Si": 23}, "structure": {"method": "A learned potential's quench, last relaxed in r²SCAN+rVV10 by our DFT code.", "cubic_cell_side_angstrom": 10.179, "positions_angstrom": {"Al": [[4.07, 8.68, 7.11], [0.44, 0.79, 8.73], [7.99, 4.68, 2.93], [2.59, 8.7, 9.72], [2.11, 7.09, 5.1], [4.41, 8.72, 1.48], [1.62, 2.73, 1.06], [9.61, 5.79, 7.45], [7.2, 5.26, 5.24], [1.88, 4.07, 6.2], [8.96, 1.51, 3.62], [4.23, 5.91, 5.54], [6.69, 8.59, 9.48], [0.94, 0.95, 5.47], [7.31, 0.51, 1.69], [0.64, 5.06, 10.08], [2.82, 3.18, 8.72]], "N": [[3.93, 9.85, 0.02], [4.14, 5.15, 3.91], [2.92, 7.79, 8.23], [2.94, 2.78, 6.96], [1.8, 6.41, 3.34], [0.89, 8.8, 2.53], [0.55, 6.75, 0.63], [2.66, 5.75, 6.42], [5.11, 5.08, 1.33], [7.45, 2.34, 0.65], [3.86, 7.83, 5.39], [1.79, 1.79, 9.52], [6.12, 8.18, 7.61], [5.32, 2.16, 5.48], [4.18, 9.76, 3.05], [0.14, 4.3, 6.76], [2.54, 4.1, 1.82], [1.99, 4.87, 8.93], [8.32, 7.75, 9.86], [8.02, 6.12, 6.72], [9.5, 0.93, 1.74], [7.16, 1.25, 3.4], [2.64, 1.15, 4.75], [0.74, 9.43, 10.02], [4.01, 2.69, 0.02], [2.17, 1.08, 1.8], [4.52, 2.34, 2.76], [6.38, 8.66, 4.75], [6.87, 6.25, 3.53], [0.67, 8.06, 5.4], [0.69, 0.08, 7.09]], "O": [[4.11, 0.21, 6.91], [6.45, 2.23, 8.21], [1.77, 3.94, 4.46], [6.9, 0.08, 9.96], [9.87, 2.27, 5.04], [5.7, 5.57, 6.39], [8.82, 4.77, 4.56], [7.72, 3.18, 6.15], [6.71, 5.8, 9.17], [8.6, 8.74, 6.52], [8.09, 5.33, 1.29], [0.07, 3.46, 0.58], [2.89, 7.73, 1.07], [8.97, 1.35, 8.83], [0.1, 7.56, 8.06], [5.45, 7.59, 0.23], [4.84, 7.48, 2.82], [9.0, 3.19, 2.7], [9.93, 0.09, 4.32], [7.11, 0.49, 6.56], [6.97, 8.92, 2.07], [4.39, 5.68, 8.74], [6.57, 3.88, 3.78], [9.27, 5.3, 9.15], [8.83, 7.91, 3.64]], "Si": [[2.85, 6.09, 8.13], [6.61, 2.02, 6.59], [7.44, 1.57, 9.34], [5.92, 2.34, 3.82], [4.74, 8.61, 4.15], [0.74, 10.16, 1.51], [8.16, 6.06, 10.08], [3.73, 1.58, 6.06], [5.29, 5.85, 2.91], [9.28, 3.64, 5.68], [3.25, 1.16, 0.15], [5.24, 5.98, 10.07], [10.02, 7.93, 9.77], [6.61, 6.47, 7.47], [10.18, 8.69, 3.98], [3.34, 1.05, 3.19], [4.17, 3.53, 1.49], [7.05, 9.08, 6.29], [2.5, 4.84, 3.36], [7.25, 7.98, 3.4], [1.53, 7.3, 1.95], [0.02, 8.75, 6.79], [8.99, 2.54, 1.21]]}}, "density": {"method": "The volume that VASP's r²SCAN+rVV10 gave after the learned potential's quench.", "known_error": "It was 4% from the measured density (root mean square) in 45 oxide glasses and dense films.", "g_per_cm3": 3.05}, "thermal_conductivity": {"method": "Calculated by the harmonic theory of Allen and Feldman, in r²SCAN+rVV10 without spin, by our plane-wave PAW DFT code. That relaxed the cell's atoms again at its volume, to 0.003 eV/Å, and found its force constants by perturbation theory, at 500 eV and Γ. They were interpolated to 4×4×4 wavevectors, with the long-ranged forces of the Born charges. A mode's diffusivity sums its couplings to the others by the heat flux, and we gave that sum's delta function a Gaussian's standard deviation of 1.8 meV, which is four spacings of the lower half of the modes. The modes have Bose–Einstein statistics, and the structure is frozen at every temperature. Anharmonicity, the long free paths of sound waves, any electrons' heat and a film's interfaces are left out.", "known_error": "It usually reads low, and it failed its check on films. For about 55 bulk oxide glasses at room temperature, it gave a median 0.8 of the measured value, and 0.65 to 1.1 for eight in ten. About a quarter of those were measured as diffusivities, which we multiplied by our own heat capacities. For 19 oxide and nitride films the median was 0.8 too, but that range was 0.5 to 1.6, and it predicted the changes between one laboratory's films no better than assuming none. In–Zn and In–Ga–Zn oxides read 0.45 to 0.75, and no oxide of Hf or Zr could be checked. Other temperatures are nearly unchecked, and the cold values can be much lower still, as Si₃N₄'s was at 100 K.", "cautions": ["Some of these results are doubtful; see the notes after them."], "at_300_k_w_per_m_k": 1.34, "along_x_y_and_z_at_300_k_w_per_m_k": [1.24, 1.31, 1.48], "by_temperature_w_per_m_k": {"100 K": 0.496, "150 K": 0.8, "200 K": 1.04, "250 K": 1.21, "300 K": 1.34, "400 K": 1.52, "500 K": 1.62, "600 K": 1.69}, "notes_on_the_results": {"cautions": ["In this cell, halving or doubling the Gaussian changes the value at 100 K by 14%."]}}, "dielectric_response": {"method": "Perturbation theory in r²SCAN+rVV10 by our DFT code, on a shifted 2×2×2 mesh, with the ions' part from the harmonic modes at Γ. One soft mode can dominate that part in a cell.", "known_error": "These weren't themselves checked against measurements. In 356 oxide cells both constants were a median 2% above those of a method in VASP, whose static constant erred by about 25% against measured oxides. That one was 1.6 to 1.8 times too high for five of nine films with much La or Zr, and only 0.4 to 0.6 of the four highest measured constants, those of Nb₂O₅, SrTa₂O₆, LaLuO₃ and a bismuth borate.", "electronic_dielectric_constant": 3.5, "static_dielectric_constant": 8.22, "mean_born_charges_e": {"Al": 2.79, "N": -2.31, "O": -2.01, "Si": 3.23}}, "run_times": ["r²SCAN+rVV10 relaxation, perturbation theory with a field and Allen–Feldman sums in our DFT code (96 atoms): 309 s on 16 vCPUs (AMD EPYC)."]}